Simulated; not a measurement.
{"formula": "YAgAl2", "space_group": "Cmcm", "property": "plasma frequency and Fermi velocity", "method": {"name": "r²SCAN", "program": "The DFT code and BoltzTraP2 26.3.1", "known_error": "In our tests on 28 metals, its plasma frequencies missed the measured ones by 13% in the median and were mostly too high, most of all in the magnets Fe and FeSn, at 1.7 and 2.6 times the measured."}, "notes": ["BoltzTraP2 interpolated the bands from 561 irreducible k-points. The sums over the Fermi surface are at 300 K, without spin–orbit coupling. The plasma frequency is Drude's, unscreened. All electrons are taken to have one mean free path λ, which isn't calculated. Correlations that make electrons heavier are left out."], "values": {"plasma_frequency_eV": 3.72, "rms_fermi_velocity_1e5_m_per_s": 5.15, "resistivity_times_mean_free_path_1e-16_ohm_m2": 20.4, "lowest_plasma_frequency_eV": 3.43, "highest_plasma_frequency_eV": 4.0, "resistivity_times_mean_free_path_along_best_axis_1e-16_ohm_m2": 16.4, "resistivity_times_mean_free_path_along_worst_axis_1e-16_ohm_m2": 24.3}, "structure": {"cell": {"a": 4.492, "b": 10.361, "c": 6.773}, "sites": [["Y", "4c", 0, 0.0838, 0.25], ["Ag", "4c", 0, 0.7936, 0.25], ["Al", "8f", 0, 0.3758, 0.0537]], "relaxed_in": "r²SCAN", "starting_structure": "a calculated one from the Alexandria database"}, "ground_state": {"method": "r²SCAN", "program": "dft", "energy_above_hull_meV_per_atom": 48, "magnetic_order": "none"}, "notes_on_the_results": {"notes": ["The plasma frequency is 4.00 eV along b, 3.72 along a and 3.43 along c, with a root mean square of 3.72. On their own k-mesh, these sums have 0.39 states per eV and atom at the Fermi level.", "The resistivity times λ is 16.4 × 10⁻¹⁶ Ω m² along b, 22.1 along a and 24.3 along c, with a harmonic mean of 20.4.", "The remaining notes are on the crystal's structure and ground state.", "Another structure of this formula, one built by analogy with a form of PrAgAl₂, in space group R-3m, lies 30 meV per atom below the crystal."]}, "run_times": {"this_property": ["r²SCAN single point with band energies (8 atoms, 300 k-points, bands at 102 k-points): 13 s on 4 vCPUs (AMD EPYC).", "r²SCAN single point with band energies, 4 runs (8 atoms, 300 k-points): from 8 s (bands at 240 k-points) to 14 s (bands at 561 k-points) on 16 vCPUs (AMD EPYC), summing to 44 s.", "BoltzTraP2, band interpolation and Boltzmann transport, 3 runs (8 atoms, 5 bands): from 5 s (102 irreducible k-points) to 7 s (561 irreducible k-points) on 4 vCPUs (Intel Xeon), summing to 18 s.", "Together these used 14 vCPU-minutes."]}}